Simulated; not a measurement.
{"series": "On bare CaO(100), one Ca atom takes one tfac after another", "what_changes": "their number", "about": "These values are gathered from the members' own records, and the series may have further members that aren't given here. A pair of members is compared in the methods that have both. The methods disagree on it if two put it in opposite orders, each by more than any stated margin, and it's otherwise too close to tell if one is within that margin. Signs are counted likewise. A percentage is null where the mean size is within the margin. Agreement between methods doesn't show that they're right.", "quantities": [{"quantity": "the energy to take up the last ligand from its acid, in eV", "methods_and_checks": ["A model of a step in thermal atomic layer etching. Materials and reagents are varied systematically, so this pair needn't be a known or workable etch. Each value is the energy of its equation's right side less the left, so a large positive one is a very unfavourable step. What isn't in square brackets is a gas. Each gas is the one written molecule, though some would condense or form dimers, as those of Al and Ga do strongly. Plane-wave PAW DFT, with no zero-point terms. Learned potentials proposed the structures, r²SCAN+rVV10 converged them, and any other method is a single point on those. RPBE has no dispersion term, so can put a state that dispersion binds, as it does a large adsorbed molecule, far too high. This sort missed our check against whether acetylacetone etches oxide powders continuously, a little or not at all, which tests only an order. Over 9 cases, the energy of an atom's whole removal from one flat face in r²SCAN+rVV10 put 7 of 20 like pairs (35%) in the measured order, where the mark was 75% and chance gives 50%. So these energies alone don't tell which oxides an acid etches. No other acid was tested. Split afterwards, 4 of 6 pairs of one valence were right, but only 3 of the other 14. The likely reason is that these energies lack the entropy of the gas that is used up, and so favour a metal that takes more ligands. With two or more ligands on the atom, one search alone can miss a far lower form. "], "members": [{"member": "1", "note": "[surface] + Htfac → [Ca with 1 tfac, 1 H]. tfac is trifluoroacetylacetonate.", "r²SCAN+rVV10": -2.65, "HSE06-D3(BJ)": -2.7, "rev-vdW-DF2": -2.25, "RPBE": -1.15, "ωB97M-V": -2.7}, {"member": "2", "note": "[Ca with 1 tfac, 1 H] + Htfac → [Ca with 2 tfac, 2 H]. With 2 tfac, a ligand is mainly bonded to a neighbouring Ca atom. tfac is trifluoroacetylacetonate.", "r²SCAN+rVV10": -2.53, "HSE06-D3(BJ)": -2.6, "rev-vdW-DF2": -2.21, "RPBE": -1.2, "ωB97M-V": -2.61}], "agreement": {"margin": 0.03, "all methods but RPBE": {"on_each_member's_sign": {"agree": 2, "disagree": 0}, "on_each_pair's_order": {"agree": 1, "disagree": 0}}, "all methods": {"on_each_member's_sign": {"agree": 2, "disagree": 0}, "on_each_pair's_order": {"agree": 0, "disagree": 1}}, "HSE06-D3(BJ) against r²SCAN+rVV10": {"on_each_member's_sign": {"agree": 2, "disagree": 0}, "on_each_pair's_order": {"agree": 1, "disagree": 0}, "mean_difference": -0.06, "mean_absolute_difference_as_percent_of_the_mean_size": 2.3, "mean_absolute_difference_in_changes_between_members_as_percent_of_their_mean_size": 16.7}, "rev-vdW-DF2 against r²SCAN+rVV10": {"on_each_member's_sign": {"agree": 2, "disagree": 0}, "on_each_pair's_order": {"agree": 1, "disagree": 0}, "mean_difference": 0.36, "mean_absolute_difference_as_percent_of_the_mean_size": 13.9, "mean_absolute_difference_in_changes_between_members_as_percent_of_their_mean_size": 66.7}, "ωB97M-V against r²SCAN+rVV10": {"on_each_member's_sign": {"agree": 2, "disagree": 0}, "on_each_pair's_order": {"agree": 1, "disagree": 0}, "mean_difference": -0.065, "mean_absolute_difference_as_percent_of_the_mean_size": 2.5, "mean_absolute_difference_in_changes_between_members_as_percent_of_their_mean_size": 25.0}, "RPBE against r²SCAN+rVV10": {"on_each_member's_sign": {"agree": 2, "disagree": 0}, "on_each_pair's_order": {"agree": 0, "disagree": 1}, "mean_difference": 1.42, "mean_absolute_difference_as_percent_of_the_mean_size": 54.6, "mean_absolute_difference_in_changes_between_members_as_percent_of_their_mean_size": 141.7}}}]}